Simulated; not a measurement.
{"material": "amorphous Sb₉Te₅₄Se₃₇", "nominal_atomic_percent": {"Sb": 9.0, "Se": 37.0, "Te": 54.0}, "how_its_cells_were_made": "A learned potential (a NEP) cooled 6 melts of about 99 atoms (starting temperature 1200 K) at 0.7 K/ps, under 0.3 GPa, and another, PET-MAD, annealed them. VASP, in r²SCAN+rVV10 without spin, then relaxed each glass's atoms and volume at 0 K. The melts were cooled under a load, which was chosen to bring six trial glasses near their measured densities. So fast a quench leaves more disorder than a real glass has, and the composition may really crystallise or unmix.", "cell": "Number 5 of 6. One cell's values scatter about the glass's.", "atoms_in_the_cell": {"Sb": 8, "Se": 37, "Te": 54}, "structure": {"method": "A learned potential's quench, last relaxed in r²SCAN+rVV10 by our DFT code.", "cubic_cell_side_angstrom": 14.951, "positions_angstrom": {"Sb": [[14.48, 10.54, 12.83], [8.56, 11.07, 12.64], [13.52, 11.3, 3.27], [1.69, 7.53, 14.4], [1.75, 4.12, 2.54], [10.7, 14.19, 9.26], [11.51, 10.48, 9.86], [9.06, 8.77, 4.55]], "Se": [[10.01, 13.67, 3.17], [11.79, 9.35, 2.78], [2.25, 6.72, 2.75], [4.38, 11.97, 9.33], [8.46, 10.5, 2.61], [14.57, 11.55, 10.18], [13.39, 0.06, 9.09], [3.02, 1.84, 11.22], [3.37, 3.88, 0.4], [3.51, 3.28, 4.22], [6.43, 9.58, 1.8], [6.91, 8.65, 12.93], [0.84, 13.22, 4.3], [8.95, 9.67, 10.02], [6.48, 14.37, 10.58], [1.76, 11.89, 12.83], [3.11, 0.03, 2.41], [11.61, 8.16, 7.65], [3.57, 9.36, 0.07], [10.79, 4.69, 2.84], [7.34, 2.12, 9.1], [1.49, 5.45, 6.86], [14.28, 10.35, 5.83], [1.0, 14.92, 14.66], [2.97, 6.11, 10.0], [11.12, 12.05, 7.8], [6.67, 8.27, 5.52], [14.58, 9.01, 0.45], [9.78, 1.44, 0.13], [0.79, 8.38, 12.06], [8.36, 12.69, 14.9], [8.34, 6.7, 3.1], [0.59, 9.82, 2.44], [2.05, 14.91, 7.97], [14.02, 2.15, 12.57], [0.09, 5.06, 5.03], [10.3, 9.8, 14.17]], "Te": [[9.01, 0.47, 12.87], [8.25, 12.67, 4.69], [7.97, 3.31, 0.54], [10.62, 2.02, 11.22], [3.52, 10.72, 6.02], [1.95, 1.17, 4.38], [9.5, 7.22, 10.91], [8.22, 2.12, 4.09], [5.31, 13.89, 3.49], [6.75, 3.94, 12.64], [11.65, 8.24, 12.58], [7.34, 6.22, 8.8], [4.9, 14.66, 6.11], [14.65, 12.76, 6.47], [13.75, 6.32, 10.48], [12.24, 3.86, 13.97], [2.66, 10.13, 9.29], [10.94, 0.76, 6.52], [9.48, 4.43, 12.28], [14.34, 13.96, 11.12], [13.93, 14.86, 1.28], [8.09, 4.23, 5.88], [4.34, 11.21, 3.46], [11.29, 6.09, 0.69], [12.66, 2.91, 2.95], [5.35, 12.24, 11.79], [11.42, 6.47, 5.65], [4.48, 9.28, 12.62], [14.04, 8.07, 8.34], [5.19, 0.39, 14.13], [14.46, 5.25, 14.86], [2.44, 14.52, 10.38], [11.09, 12.6, 11.77], [7.77, 0.16, 6.26], [12.13, 13.93, 4.64], [4.58, 7.99, 9.14], [13.3, 3.08, 5.6], [5.4, 5.73, 0.57], [6.05, 10.14, 7.14], [13.3, 7.61, 4.02], [12.7, 12.52, 0.67], [5.96, 1.72, 1.52], [2.1, 12.65, 0.27], [2.03, 2.95, 7.46], [4.74, 6.52, 3.16], [9.44, 3.23, 8.13], [13.0, 4.08, 9.05], [0.59, 3.02, 9.84], [7.79, 7.66, 0.67], [1.15, 3.41, 13.39], [3.37, 5.49, 12.5], [5.83, 12.78, 0.09], [7.93, 13.09, 8.88], [5.85, 4.19, 9.81]]}}, "density": {"method": "The volume that VASP's r²SCAN+rVV10 gave after the learned potential's quench.", "known_error": "It was about 4% under the measured density in 32 chalcogenide glasses and films.", "g_per_cm3": 5.36}, "thermal_conductivity": {"method": "Calculated by the harmonic theory of Allen and Feldman, in r²SCAN+rVV10 without spin, by our plane-wave PAW DFT code. That relaxed the cell's atoms again at its volume, to 0.003 eV/Å, and found its force constants by perturbation theory, at 300 eV and Γ. They were interpolated to 4×4×4 wavevectors. The long-ranged forces of the Born charges are left out in this cell, where the filled and empty levels at that k-point, which may be a defect's, lie within 0.5 eV, and the levels there are smeared by 0.05 eV. A mode's diffusivity sums its couplings to the others by the heat flux, and we gave that sum's delta function a Gaussian's standard deviation of 0.28 meV, which is four spacings of the lower half of the modes. The modes have Bose–Einstein statistics, and the structure is frozen at every temperature. Anharmonicity, the long free paths of sound waves, any electrons' heat and a film's interfaces are left out.", "known_error": "It usually reads low, and it failed its check on changes. For about 35 chalcogenide glasses and films at room temperature, it gave a median of about 0.75 of the measured value, and 0.6 to 1.15 for eight in ten. Most bulk selenides read about 0.7, as did Ge₂Sb₂Te₅, the best-measured film, while one laboratory's films and two Te-rich glasses mostly read high. It followed the changes among bulk Ge–Ga–Se glasses, but among like tellurides it did worse than assuming none. Other temperatures are unchecked, and many such glasses soften or crystallise below 600 K.", "at_300_k_w_per_m_k": 0.136, "along_x_y_and_z_at_300_k_w_per_m_k": [0.131, 0.14, 0.137], "by_temperature_w_per_m_k": {"100 K": 0.128, "150 K": 0.133, "200 K": 0.134, "250 K": 0.135, "300 K": 0.136, "400 K": 0.136, "500 K": 0.136, "600 K": 0.137}}, "run_times": ["r²SCAN+rVV10 relaxation, perturbation theory and Allen–Feldman sums in our DFT code (99 atoms): 2,868 s on 16 vCPUs (AMD EPYC)."]}